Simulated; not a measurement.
{"formula": "GeO2", "space_group": "P3_121", "property": "point defect", "of": {"defect": "Ge vacancy"}, "method": {"name": "r²SCAN supercell at one k-point, searched from several starting structures in PBEsol, corrected for its size, and set against HSE06's band edges", "program": "VASP 6.6.1, with our DFT code for the band edges and the permittivity, and pydefect 0.10.1 for the correction", "known_error": "This sort of defect wasn't checked systematically, but donors' levels deeper than 0.1 eV were 0.4 eV from measured ones on average, and anion vacancies' 0.6 eV; formation energies were 0.5 eV off for Schottky and Frenkel pairs, nearly all in halides, and a like calculation of neutral oxygen vacancies was 0.8 eV off."}, "notes": ["Charges from +4 to −4 were calculated, in a supercell of 72 atoms whose images lie 10.0 Å apart. There, at one mean-value k-point, away from Γ, VASP relaxed 65 defect structures with PBEsol, and then, with r²SCAN, the best at each charge that the defect held. A relaxation stops, often at its first step in the second functional, once it is predicted to gain under 4 meV more in the first or 8 meV in the second, and that gain is counted. One that runs out of steps may have up to 50 meV left. The size correction (after Kumagai and Oba) uses a static permittivity of 5.9 to 6.0 by axis.", "Only the nearest neighbours are listed, so longer bonds may be left out.", "The remaining notes are on the crystal's structure and ground state.", "A real form can lie above another if it is made at high pressure or temperature. DFT can also misrank two forms, as r²SCAN puts rutile above anatase, and hcp Co above bcc.", "The gap in r²SCAN is typically 20 to 30% too narrow, by our tests."], "caution": "Some of these results are doubtful; see the notes after them.", "values": {"stable_charges": null, "transition_levels": null, "formation_energy_with_fermi_level_at_valence_band_top_eV": null, "formation_energy_with_fermi_level_in_mid_gap_eV": null}, "structure": {"cell": {"a": 4.988, "c": 5.676}, "sites": [["Ge", "3a", 0.4511, 0, "1/3"], ["O", "6c", 0.093, 0.6969, 0.4233]], "relaxed_in": "r²SCAN", "starting_structure": "a measured one from the Crystallography Open Database"}, "ground_state": {"method": "r²SCAN", "program": "our DFT code", "energy_above_hull_meV_per_atom": 58, "magnetic_order": "none"}, "notes_on_the_results": {"notes": ["The band edges are HSE06's, by our DFT code, 5.5 eV apart. Aligned by the mean electrostatic potential, HSE06's valence-band top lies 0.86 eV below r²SCAN's, and its conduction-band bottom 0.37 eV above r²SCAN's, whose gap is 4.23 eV with the supercell's settings. Unless it is said below, a deep level stays put while those edges move, so its depth changes by that edge's shift.", "The defect's levels aren't settled, since at a charge of +4 a run didn't finish or didn't settle, and at a charge of −4 the whole cell rearranged. Started from the same rearrangement, the perfect supercell gains nothing that matters in PBEsol, so the rearrangement is the defect's own, and reaches too far for this cell.", "The study goes on without counting those runs of the defect, so none of the numbers below is settled. That leaves no calculated state at a charge of −4, though one there may be stable. It may lie far lower, so any formation energy below may be far too high, and any charge beyond those that were calculated is a guess. As the Fermi level rises through the gap, the defect's charge goes from +4 to +3, then +2, then 0, then −2, then −3. (+4/+3) lies 0.12 eV above the valence-band top and 5.34 eV below the conduction-band bottom. (+3/+2) lies 2.09 eV above the valence-band top and 3.37 eV below the conduction-band bottom. (+2/0) lies 2.12 eV above the valence-band top and 3.34 eV below the conduction-band bottom. It takes more than one electron at once, but there the charge +1 lies 0.07 eV higher, so near that a negative U isn't shown. (0/−2) lies 3.55 eV above the valence-band top and 1.91 eV below the conduction-band bottom. It takes more than one electron at once (negative U), and there the charge −1 lies 0.80 eV higher. (−2/−3) lies 4.81 eV above the valence-band top and 0.65 eV below the conduction-band bottom.", "At a charge of −3, with one unpaired electron and 94% of the atoms' spin on two O, one O atom nearby moves 1.3 Å away from the site, and then has 2 Ge at 1.75 to 1.86 Å, while 2 other O atoms move 0.8 to 0.9 Å away from the site. At a charge of −2, one O atom nearby moves 1.2 Å away from the site, and then has 2 Ge at 1.76 to 1.86 Å, while 3 other O atoms move 0.8 to 1.1 Å, and two O have formed a bond of 1.45 Å. At a charge of 0, one O atom nearby moves 1.8 Å, into the empty site, and then has 2 O at 1.42 to 1.46 Å, while one other O atom moves 1.1 Å away from the site. At a charge of +2, one O atom nearby moves 2.0 Å, into the empty site, and then has 2 O at 1.38 to 1.47 Å, while one other O atom moves 1.4 Å towards the site, and 4 atoms have between them formed 3 O–O bonds of 1.38 to 1.47 Å. At a charge of +3, with one unpaired electron and 82% of the atoms' spin on three O, one O atom nearby moves 1.9 Å, into the empty site, and then has 1 O at 1.32 Å, while one other O atom moves 1.8 Å, and 4 atoms have between them formed 2 O–O bonds of 1.32 Å.", "Formation energy, not settled: 6.72 eV with the Fermi level in mid-gap (0.26 eV at the valence-band top and 2.25 eV at the conduction-band bottom), under the conditions of growth that favour the defect most, with a chemical potential, counted from the element at 0 K, of −3.08 eV for Ge, in equilibrium with O₂ gas at 1000 K and 1 bar. Under the conditions that favour it least, it costs 3.08 eV more.", "At a charge of +2 the defect can capture an electron from the conduction-band bottom, which frees 3.27 eV. Its luminescence isn't settled, since with the atoms held the charge of +1 didn't stay on the defect, so these numbers are only for information. The atoms then rearrange, by 15.3 amu^½ Å in mass-weighted distance, and give 2.58 eV to phonons, so the emission peaks at 0.69 eV. An atom moves by 1.5 Å or more, so that distance is too long if a like site lies nearer. By the forces that set off that motion, the phonons' mean energy is 10 meV, and so the Huang–Rhys factor is 256. That makes the band 0.38 eV wide at half its height in the cold, and 0.87 eV at 300 K. The two states' parabolas cross 0.05 eV up, which is the classical barrier to capture without light. Any error in HSE06's gap passes into these energies. This capture is at the level (+2/+1), 2.19 eV above the valence-band top and 3.27 eV below the conduction-band bottom. That isn't among the levels above, since the state at a charge of +1 misses being stable by 0.07 eV where it comes nearest. In that state, with one unpaired electron and 94% of the atoms' spin on three O, one O atom nearby moves 2.1 Å, into the empty site, and then has 2 O at 1.34 to 1.39 Å, while one other O atom moves 1.1 Å away from the site.", "At a charge of +4, −2 and −4 at least one starting structure didn't settle, or rearranged the whole cell, and is left out. At a charge of −2 or above, the vacancy's holes can bond the anions around it in many ways. So further starting structures brought those anions together, or moved one towards the empty site. The most promising new structures, if any, were also relaxed in r²SCAN, and count where it finds them clearly lower. A still lower one isn't ruled out. That near the valence-band top, and at so high a charge, (+4/+3) may not lie in the gap at all, given the error of the correction for the cell's size.", "These further numbers aren't settled. A state at a charge of −4 isn't counted, since the whole cell rearranged. If it is counted, then by r²SCAN's own states, at +4, +3, +2, +1, 0, −1, −2, −3 and −4, (−2/−4) lies 1.22 eV below the conduction-band bottom.", "The remaining notes are on the crystal's structure and ground state.", "The crystal lies 58 meV per atom above another structure of this formula, one from the Materials Project in space group P4_2/mnm."]}, "run_times": {"this_property": ["Our DFT code, r²SCAN single point (9 atoms, 100 k-points): 4 s on 4 vCPUs (AMD EPYC).", "Our DFT code, HSE06 single point with band energies (9 atoms, 4×4×4 k-mesh, bands at 3 k-points): 20 s on 16 vCPUs (AMD EPYC).", "Our DFT code, r²SCAN single point with band energies (9 atoms, 144 k-points, bands at 4 k-points): 5 s on 4 vCPUs (AMD EPYC).", "Our DFT code, r²SCAN DFPT Γ-point phonons, permittivity and Born charges with their ground state (9 atoms, 100 k-points, further k-points of its own for the field's response): 9 s on 16 vCPUs (AMD EPYC).", "pydefect, finite-size charge corrections, 66 runs: 2 to 3 s each on 4 vCPUs, summing to 2.4 min.", "Its runs, timed or not, include those on the perfect crystal, and any on an element, but not those behind its hull of competing phases."]}}